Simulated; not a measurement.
{"formula": "Y2Pd4Ga3Sn", "space_group": "P-4m2", "property": "Bader charges", "method": {"name": "r²SCAN, with Bader's analysis of the density", "program": "our DFT code", "known_error": "In our tests on over 100 crystals, our DFT code's and VASP's mean charges of an element differed by 0.01 e in the median, and by about 0.3 e at most, in perchlorates, where our DFT code's match a calculation with all the electrons."}, "notes": ["Sites are numbered by element in the order of the structure's list, and are given only where an element's atoms differ by 0.05 e or more.", "A Bader charge is not an oxidation state: in a salt it's usually smaller, and in an alloy it also counts how the atoms share the space.", "Our own script averages the atoms' charges, and gives any maximum of the density on a bond between two like atoms of a non-metal or metalloid to those atoms.", "Electrons between the atoms, as in an electride, count as an atom's unless the density has a maximum there.", "The values leave out spin–orbit coupling."], "values": {"mean_charges_e": {"Y": 1.8, "Pd": -1.01, "Ga": 0.1, "Sn": 0.15}, "charges_of_unlike_sites_e": {"Pd1": -0.75, "Pd2": -0.75, "Pd3": -1.27}, "mean_basin_volumes_Å3": {"Y": 16.3, "Pd": 21.9, "Ga": 16.2, "Sn": 20.9}}, "structure": {"cell": {"a": 4.141, "c": 11.063}, "sites": [["Y", "2g", 0, 0.5, 0.2469], ["Pd", "1a", 0, 0, 0], ["Pd", "1b", 0.5, 0.5, 0], ["Pd", "2g", 0, 0.5, 0.6514], ["Ga", "1c", 0.5, 0.5, 0.5], ["Ga", "2g", 0, 0.5, 0.8717], ["Sn", "1d", 0, 0, 0.5]], "relaxed_in": "r²SCAN", "starting_structure": "a calculated one from the Alexandria database"}, "ground_state": {"method": "r²SCAN", "program": "our DFT code", "energy_above_hull_meV_per_atom": 47, "magnetic_order": "none"}, "run_times": {"this_property": ["Our DFT code, r²SCAN single point with Bader charges (10 atoms, 432 k-points): 70 s on 4 vCPUs (Intel Xeon)."]}}